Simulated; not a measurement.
{"formula": "Zr4Co3Rh", "space_group": "Pm", "property": "magnetic ordering temperature, exchange couplings and magnons", "method": {"name": "r²SCAN linear response, with a classical Monte Carlo", "program": "The DFT code and UppASD 6.0.2"}, "notes": ["The spins are turned slightly, with all the electrons free to relax, and the energy is mapped on E = −Σ J e·e over pairs of unit vectors, so a positive J favours parallel spins.", "The Curie–Weiss temperature is much rougher than an ordering temperature, and can have the wrong sign where couplings compete.", "A coupling's neighbours are the number of such pairs that an atom of its first site has, on average.", "An element's sites are numbered as they come in the structure.", "The remaining notes are on the crystal's structure and ground state.", "r²SCAN puts the magnetic metals Cr, Fe and Co too low in energy beside many of their compounds, so one that has been made can seem unstable, most of all where that element is among its competing phases.", "r²SCAN can give a metal moments that are too large, or that the real one lacks, and can choose the wrong order."], "caution": "Some of these results are doubtful; see the notes after them.", "values": {"curie_temperature_K": 133, "mean_field_temperature_K": 204, "curie_weiss_temperature_K": -150, "model_keeps_the_order": true, "magnon_bandwidth_meV": 174, "mean_spins_by_hirshfeld_partitioning_μB": {"Co1": 0.69, "Co2": 0.86, "Co3": 0.92}, "chief_couplings": [{"pair": "Co1–Co3", "distance_Å": 2.76, "neighbours": 2, "spins": "opposed", "J_meV": -0.47}, {"pair": "Co1–Co3", "distance_Å": 4.16, "neighbours": 2, "spins": "opposed", "J_meV": -5.9}, {"pair": "Co1–Co2", "distance_Å": 3.16, "neighbours": 2, "spins": "parallel", "J_meV": 7.3}, {"pair": "Co1–Co2", "distance_Å": 5.35, "neighbours": 2, "spins": "parallel", "J_meV": -2.4}, {"pair": "Co1–Co2", "distance_Å": 5.35, "neighbours": 2, "spins": "parallel", "J_meV": -1.5}, {"pair": "Co2–Co3", "distance_Å": 4.15, "neighbours": 2, "spins": "opposed", "J_meV": -9.3}, {"pair": "Co2–Co3", "distance_Å": 4.16, "neighbours": 2, "spins": "opposed", "J_meV": -10.7}, {"pair": "Co2–Co2", "distance_Å": 4.31, "neighbours": 2, "spins": "parallel", "J_meV": 3.7}, {"pair": "Co3–Co3", "distance_Å": 4.31, "neighbours": 2, "spins": "parallel", "J_meV": 3.1}]}, "structure": {"cell": {"a": 5.133, "b": 4.313, "c": 6.047, "beta": 90.83}, "sites": [["Zr", "1a", 0, 0, 0], ["Zr", "1a", 0.2354, 0, 0.5149], ["Zr", "1b", 0.507, 0.5, 0.1501], ["Zr", "1b", 0.7204, 0.5, 0.6593], ["Co", "1a", 0.5223, 0, 0.8788], ["Co", "1a", 0.7, 0, 0.3801], ["Co", "1b", 0.2045, 0.5, 0.7863], ["Rh", "1b", 0.0252, 0.5, 0.2868]], "relaxed_in": "r²SCAN", "starting_structure": "a calculated one from the Open Quantum Materials Database"}, "ground_state": {"method": "r²SCAN", "program": "dft", "energy_above_hull_meV_per_atom": 104, "magnetic_order": "ferrimagnetic"}, "notes_on_the_results": {"notes": ["In this calculation it is a metal. The moment on Zr3 (0.20 μB) counts as induced, and not as a spin. Induced moments are by Hirshfeld's partitioning. The spins of Co1, Co2 and Co3 are given the atoms' own moments, by Hirshfeld's partitioning, since the DFT code's figure for the moment that turns with each is much smaller, or of the other sign. The magnons depend on that choice, and are rough.", "All of one atom's couplings add up to: Co1 +20.7, Co2 +54.5, Co3 +64.7 meV. In such a sum each counts as positive where it favours this order. The model fades them out between 12 and 24 Å, and each sum is of the faded ones, though the chief couplings are given whole. In the model, parallel spins lie 41 meV per spin above this order, with the structure held.", "In the model this order is stable against every small turn, so no spiral, canting or other order lies lower.", "Moments this small change their size as they turn, which the model leaves out, so the temperatures may be wrong by a factor of two or more. Couplings that oppose this order cancel 35% of those that favour it. The Monte Carlo's figure is sensitive to errors in that share. In a ferrimagnet the Curie–Weiss temperature describes only the susceptibility far above the transition, and says little about the transition itself.", "The magnons are from linear spin-wave theory without anisotropy, and the stiffness D of ħω = Dq² is 2810 meV Å², the geometric mean of three principal values that run from 500 to 7700. That is an exchange stiffness A of 1.3 pJ/m. The stiffness is for the crystal's own net moment, which is 0.26 times the sum of the model's spins. With the two so far apart, neither stiffness is given as a value. The higher magnons would be broadened by the electrons' spin flips. The model holds these small moments at a fixed size, so its magnons may be far off.", "The response is on a k-mesh of 720 points, with a smearing of 0.1 eV.", "A metal's distant couplings converge slowly. In our test on 142 metals of up to 16 atoms, by the force theorem, a k-mesh 1.5 times as fine, with the couplings faded out by 36 Å, changed the mean-field temperature by a median 1%. It changed those stiffnesses and magnon speeds that we would give as values by a median 3%, and one in ten by over 14%, and it reversed the order's stability against small turns in 9 of the metals."]}, "run_times": {"this_property": ["r²SCAN single point (8 atoms, 120 k-points, spin-polarised, light settings): 20 s on 4 vCPUs (AMD EPYC).", "r²SCAN single point with exchange couplings (8 atoms, 720 k-points, spin-polarised): 8.4 min on 16 vCPUs (Intel Xeon).", "UppASD, classical Heisenberg Monte Carlo temperature scan with the model's ground state and spin waves (3 spins and 1,949 couplings per cell, supercells of some thousands of spins): 5.9 min on 4 vCPUs (AMD EPYC).", "Together these used 2.7 vCPU-hours."]}}